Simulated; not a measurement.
{"material": "Al₃Sc(111) on WSi₂(001) (molybdenum disilicide structure)", "family": "metal films on silicides and a germanide", "design": {"metal": "Al3Sc(111)", "substrate": "WSi2(001)"}, "interface": "Al₃Sc(111) on WSi₂(001) (molybdenum disilicide structure)", "metal_structure": "L1₂", "model": "A clean film on a clean face, at 0 K. It is strained to a common cell with at least six of its atoms to a layer, and never to a smaller one or a multiple of that, even where the two lattices match, so it usually meets the face at many different sites. The work of adhesion is the work to part them, or twice the metal's surface energy if that is less. The contact angle follows from it by the Young–Dupré equation.", "method": "r²SCAN+rVV10 with PAW at 450 eV, in the DFT code. The learned potential PET-MAD searched for the face's reconstruction and the film's placing, and DFT relaxed the lowest that it found, with the ceramic's lower half held and the film's outer layers rigid. There is no dipole correction. Each material's crystal and surface energy, and an insulator's band edges, were calculated once beforehand, and aren't among this design's timed runs.", "check_against_measurements": {"summary": "No measurement of wetting was found for these crystals, so the values are unchecked. On insulating oxides and halides, the same method's changes were 0.73 J/m² off, against 0.84 for predicting none.", "properties": {}}, "warnings": ["The film is perfectly ordered, and none of its elements is let gather at a face. Its contact angle is only formal.", "To fit the cell, the film is strained by over 7% in one direction, far more than a thick film would hold. The work to part is that strained film's, while the metal's surface energy, which sets the contact angle and caps the work of adhesion, is the unstrained one."], "work_of_adhesion_J_per_m2": 2.77, "work_to_part_J_per_m2": 2.77, "work_to_part_before_sides_relax_J_per_m2": 2.95, "work_to_part_by_PET_MAD_J_per_m2": 2.11, "contact_angle_degrees": 32, "metal_surface_energy_J_per_m2": 1.5, "ceramic_surface_energy_mean_of_both_faces_J_per_m2": 2.97, "first_layer_above_highest_ceramic_atom_angstrom": 2.11, "first_layer_to_nearest_ceramic_atom": {"Al–Si": {"least_angstrom": 2.48, "mean_angstrom": 2.54}, "Al–W": {"least_angstrom": 3.12, "mean_angstrom": 3.61}, "Sc–Si": {"least_angstrom": 2.58, "mean_angstrom": 2.6}, "Sc–W": {"least_angstrom": 3.45, "mean_angstrom": 3.62}}, "in_the_top_angstrom_of_a_cell_of_the_bare_face": "1 Si", "area_angstrom2": 82.2, "film_principal_strains": [0.0477, -0.0927], "angle_as_laid_between_film_shortest_in_plane_bond_and_face_shortest_repeat_degrees": 11.3, "k_mesh": [3, 3, 1], "crystals": ["WSi₂ is indexed in I4/mmm, with a = 3.205 Å, c = 7.796 Å, as DFT relaxed it. It started from the Crystallography Open Database's entry 1532195, which PET-MAD relaxed first.", "Al₃Sc is indexed in Pm-3m, with a = 4.079 Å, as DFT relaxed it. It started from the Materials Project's entry mp-2121, which PET-MAD relaxed first."], "structure_relaxed_by_PET_MAD": {"cell_angstrom": [[-6.411, 6.411, 0.0], [-3.205, -9.616, 0.0], [0.0, 0.0, 30.659]], "elements": ["Si", "Si", "Si", "Si", "Si", "Si", "Si", "Si", "W", "W", "W", "W", "W", "W", "W", "W", "Si", "Si", "Si", "Si", "Si", "Si", "Si", "Si", "Si", "Si", "Si", "Si", "Si", "Si", "Si", "Si", "W", "W", "W", "W", "W", "W", "W", "W", "Si", "Si", "Si", "Si", "Si", "Si", "Si", "Si", "Si", "Si", "Si", "Si", "Si", "Si", "Si", "Si", "W", "W", "W", "W", "W", "W", "W", "W", "Si", "Si", "Si", "Si", "Si", "Si", "Si", "Si", "Al", "Al", "Al", "Al", "Al", "Al", "Al", "Al", "Al", "Sc", "Sc", "Sc", "Al", "Al", "Al", "Al", "Al", "Al", "Al", "Al", "Al", "Sc", "Sc", "Sc", "Al", "Al", "Al", "Al", "Al", "Al", "Al", "Al", "Al", "Sc", "Sc", "Sc", "Al", "Al", "Al", "Al", "Al", "Al", "Al", "Al", "Al", "Sc", "Sc", "Sc"], "positions_angstrom": [[-4.808, -1.603, 5.5], [-4.808, 1.603, 5.5], [-4.808, 4.808, 5.5], [-1.603, -4.808, 5.5], [-1.603, -1.603, 5.5], [-1.603, 1.603, 5.5], [-4.808, -4.808, 5.5], [-8.014, -1.603, 5.5], [-6.411, -3.205, 6.761], [-6.411, 0.0, 6.761], [-6.411, 3.206, 6.761], [-3.206, -6.411, 6.761], [-3.206, -3.205, 6.761], [-3.206, 0.0, 6.761], [-3.206, 3.206, 6.761], [-0.0, 0.0, 6.761], [-4.808, -1.603, 8.028], [-4.808, 1.603, 8.028], [-4.808, 4.808, 8.028], [-8.014, 1.603, 8.028], [-1.603, -1.603, 8.028], [-1.603, 1.603, 8.028], [-4.808, -4.808, 8.028], [-8.014, -1.603, 8.028], [-6.411, -3.205, 9.328], [-6.411, 0.0, 9.328], [-6.411, 3.206, 9.328], [-3.205, -6.411, 9.328], [-3.205, -3.205, 9.328], [-3.205, 0.0, 9.328], [-3.205, 3.206, 9.328], [-0.0, 0.0, 9.328], [-4.808, -1.603, 10.631], [-4.808, 1.603, 10.631], [-4.808, 4.808, 10.631], [-1.603, -4.808, 10.631], [-1.603, -1.603, 10.631], [-1.603, 1.603, 10.631], [-4.808, -4.808, 10.631], [-8.014, -1.603, 10.631], [-6.413, -3.205, 11.939], [-6.412, 0.001, 11.922], [-6.403, 3.2, 11.921], [-3.205, -6.407, 11.938], [-3.207, -3.208, 11.933], [-3.199, -0.005, 11.912], [-3.204, 3.208, 11.925], [0.005, 0.003, 11.932], [-4.818, -1.615, 13.239], [-4.793, 1.591, 13.227], [-4.802, 4.831, 13.252], [-1.625, -4.812, 13.25], [-1.582, -1.621, 13.225], [-1.591, 1.615, 13.239], [-4.812, -4.806, 13.259], [-8.015, -1.6, 13.257], [-6.422, -3.201, 14.555], [-6.414, 0.003, 14.469], [-6.388, 3.184, 14.48], [-3.211, -6.398, 14.55], [-3.218, -3.205, 14.526], [-3.176, -0.024, 14.494], [-3.208, 3.207, 14.48], [0.0, 0.013, 14.527], [-4.812, -1.476, 15.781], [-4.721, 1.506, 15.791], [-4.902, 4.754, 15.821], [-1.543, -4.72, 15.818], [-1.538, -1.671, 15.748], [-1.715, 1.607, 15.782], [-4.84, -4.799, 15.832], [-8.014, -1.553, 15.827], [-11.137, -9.119, 18.046], [-13.264, 1.577, 18.03], [-12.338, -3.63, 17.564], [-14.996, -3.362, 18.001], [-13.811, -8.691, 18.176], [-9.642, -4.35, 18.021], [-10.494, -11.78, 18.165], [-12.611, -0.975, 18.0], [-11.623, -6.341, 18.021], [-8.956, -7.004, 17.959], [-14.313, -6.052, 18.029], [-9.93, -1.665, 18.023], [-10.079, -5.892, 20.398], [-15.39, -4.819, 20.434], [-11.155, -0.584, 20.434], [-13.821, -0.004, 20.389], [-12.739, -5.335, 20.398], [-11.669, -10.68, 20.433], [-9.559, -8.564, 20.387], [-14.911, -7.512, 20.435], [-10.64, -3.236, 20.398], [-7.97, -3.741, 20.451], [-13.297, -2.679, 20.354], [-12.233, -8.004, 20.456], [-14.39, -1.583, 22.804], [-13.321, -6.926, 22.804], [-9.047, -2.652, 22.804], [-10.65, -7.46, 22.804], [-15.992, -6.392, 22.804], [-11.718, -2.118, 22.804], [-8.513, -5.323, 22.804], [-13.855, -4.255, 22.804], [-12.787, -9.597, 22.804], [-10.116, -10.131, 22.804], [-12.252, 0.554, 22.804], [-11.184, -4.789, 22.804], [-11.184, -9.063, 25.159], [-13.321, 1.622, 25.159], [-12.252, -3.72, 25.159], [-14.924, -3.186, 25.159], [-13.855, -8.528, 25.159], [-9.581, -4.255, 25.159], [-10.65, -11.734, 25.159], [-12.787, -1.049, 25.159], [-11.718, -6.392, 25.159], [-9.047, -6.926, 25.159], [-14.389, -5.857, 25.159], [-10.116, -1.583, 25.159]]}, "structure_relaxed_by_DFT": {"cell_angstrom": [[-6.411, 6.411, 0.0], [-3.205, -9.616, 0.0], [0.0, 0.0, 30.659]], "elements": ["Si", "Si", "Si", "Si", "Si", "Si", "Si", "Si", "W", "W", "W", "W", "W", "W", "W", "W", "Si", "Si", "Si", "Si", "Si", "Si", "Si", "Si", "Si", "Si", "Si", "Si", "Si", "Si", "Si", "Si", "W", "W", "W", "W", "W", "W", "W", "W", "Si", "Si", "Si", "Si", "Si", "Si", "Si", "Si", "Si", "Si", "Si", "Si", "Si", "Si", "Si", "Si", "W", "W", "W", "W", "W", "W", "W", "W", "Si", "Si", "Si", "Si", "Si", "Si", "Si", "Si", "Al", "Al", "Al", "Al", "Al", "Al", "Al", "Al", "Al", "Sc", "Sc", "Sc", "Al", "Al", "Al", "Al", "Al", "Al", "Al", "Al", "Al", "Sc", "Sc", "Sc", "Al", "Al", "Al", "Al", "Al", "Al", "Al", "Al", "Al", "Sc", "Sc", "Sc", "Al", "Al", "Al", "Al", "Al", "Al", "Al", "Al", "Al", "Sc", "Sc", "Sc"], "positions_angstrom": [[-4.808, -1.603, 5.5], [-4.808, 1.603, 5.5], [-4.808, 4.808, 5.5], [-1.603, -4.808, 5.5], [-1.603, -1.603, 5.5], [-1.603, 1.603, 5.5], [-4.808, -4.808, 5.5], [-8.014, -1.603, 5.5], [-6.411, -3.205, 6.761], [-6.411, 0.0, 6.761], [-6.411, 3.206, 6.761], [-3.206, -6.411, 6.761], [-3.206, -3.205, 6.761], [-3.206, 0.0, 6.761], [-3.206, 3.206, 6.761], [-0.0, 0.0, 6.761], [-4.808, -1.603, 8.028], [-4.808, 1.603, 8.028], [-4.808, 4.808, 8.028], [-8.014, 1.603, 8.028], [-1.603, -1.603, 8.028], [-1.603, 1.603, 8.028], [-4.808, -4.808, 8.028], [-8.014, -1.603, 8.028], [-6.411, -3.205, 9.328], [-6.411, 0.0, 9.328], [-6.411, 3.206, 9.328], [-3.205, -6.411, 9.328], [-3.205, -3.205, 9.328], [-3.205, 0.0, 9.328], [-3.205, 3.206, 9.328], [0.0, 0.0, 9.328], [-4.808, -1.603, 10.631], [-4.808, 1.603, 10.631], [-4.808, 4.808, 10.631], [-1.603, -4.808, 10.631], [-1.603, -1.603, 10.631], [-1.603, 1.603, 10.631], [-4.808, -4.808, 10.631], [-8.014, -1.603, 10.631], [-6.413, -3.205, 11.936], [-6.411, 0.001, 11.924], [-6.404, 3.198, 11.921], [-3.206, -6.408, 11.936], [-3.208, -3.202, 11.936], [-3.2, -0.005, 11.913], [-3.206, 3.206, 11.927], [-0.003, 0.002, 11.935], [-4.824, -1.62, 13.237], [-4.795, 1.591, 13.222], [-4.81, 4.838, 13.241], [-1.633, -4.804, 13.24], [-1.577, -1.626, 13.23], [-1.585, 1.621, 13.237], [-4.814, -4.803, 13.249], [-8.019, -1.599, 13.245], [-6.429, -3.21, 14.564], [-6.422, -0.0, 14.472], [-6.378, 3.175, 14.497], [-3.202, -6.393, 14.56], [-3.23, -3.205, 14.559], [-3.171, -0.029, 14.481], [-3.208, 3.215, 14.486], [0.002, 0.027, 14.558], [-4.812, -1.464, 15.763], [-4.691, 1.466, 15.775], [-4.902, 4.765, 15.791], [-1.553, -4.721, 15.791], [-1.549, -1.654, 15.754], [-1.73, 1.603, 15.762], [-4.836, -4.803, 15.809], [-8.013, -1.568, 15.803], [-11.171, -9.125, 17.959], [-13.265, 1.605, 17.941], [-12.366, -3.622, 17.545], [-15.011, -3.371, 17.917], [-13.823, -8.716, 18.115], [-9.646, -4.339, 17.889], [-10.473, -11.768, 18.109], [-12.61, -0.969, 17.919], [-11.638, -6.349, 17.896], [-8.954, -7.011, 17.838], [-14.307, -6.07, 17.951], [-9.917, -1.674, 17.942], [-10.09, -5.884, 20.282], [-15.395, -4.827, 20.338], [-11.151, -0.584, 20.341], [-13.832, 0.006, 20.272], [-12.733, -5.315, 20.281], [-11.677, -10.67, 20.346], [-9.573, -8.553, 20.27], [-14.924, -7.509, 20.348], [-10.661, -3.244, 20.28], [-7.986, -3.736, 20.334], [-13.311, -2.669, 20.248], [-12.242, -7.989, 20.341], [-14.401, -1.574, 22.696], [-13.333, -6.916, 22.696], [-9.059, -2.642, 22.696], [-10.662, -7.45, 22.696], [-16.004, -6.382, 22.696], [-11.73, -2.108, 22.696], [-8.524, -5.313, 22.696], [-13.867, -4.245, 22.696], [-12.798, -9.587, 22.696], [-10.127, -10.121, 22.696], [-12.264, 0.563, 22.696], [-11.196, -4.779, 22.696], [-11.196, -9.053, 25.051], [-13.333, 1.632, 25.051], [-12.264, -3.71, 25.051], [-14.935, -3.176, 25.051], [-13.867, -8.519, 25.051], [-9.593, -4.245, 25.051], [-10.662, -11.724, 25.051], [-12.798, -1.039, 25.051], [-11.73, -6.382, 25.051], [-9.059, -6.916, 25.051], [-14.401, -5.847, 25.051], [-10.127, -1.574, 25.051]]}, "run_times": ["search of a film's placings with PET-MAD (120 atoms): 67 s on 16 vCPUs (AMD EPYC).", "r²SCAN+rVV10 relaxation of a slab, 5 runs (48 to 120 atoms): 28 to 135 s each on 16 vCPUs (AMD EPYC)."]}